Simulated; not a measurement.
{"material": "amorphous C₈₄H₉Si₇ at 2.895 g/cm³", "family": "covalent amorphous films", "design": {"base": "C", "second": "Si", "second_percent": 7, "third": "H", "third_percent": 9, "fourth": null, "fourth_percent": 0, "packing": 94}, "nominal_atomic_percent": {"C": 84.0, "H": 9.0, "Si": 7.0}, "method": "One cell of this glass, which learned potentials quenched from the melt and DFT then relaxed. One cell's values scatter about the glass's. Springs hindered gas molecules from forming while it was hot, and where there is Si they also hinder any O from bonding to C or H. The density is an input. So fast a quench leaves far more dangling bonds than a real film has, and the composition may really crystallise or unmix. VASP then calculated the cells in r²SCAN+rVV10 at one k-point, without spin. A cell counts as relaxed if no force is over 0.15 eV/Å. A learned potential proposes how the ions follow a strain or a field, and directions in which it slides are pinned. That can leave one cell's modulus a fifth too high. The moduli are Voigt's averages, an upper bound. Neighbours are counted within 0.4 Å of the sum of their covalent radii but not across four-membered rings, and their means are over the atoms other than hydrogen. The mean bond length averages each kind of bond's median, and leaves out bonds to hydrogen. The formation energy is from the elements' crystals and molecules, whose runs had their own cutoff and k-meshes, with no correction. The electrons' responses are plain r²SCAN's. The spectrum is of independent electrons on a finer mesh, with the empty bands raised by HSE06's shift. The index is at 633 nm, from ε∞ in a finite field, with that spectrum's dispersion. A defect's absorption can pull a cell's index below √ε∞.", "check_against_measurements": {"summary": "Against measurements on deposited films, at their measured densities, this method's mean error, and its root-mean-square error in a change, were: Young's modulus 15% high and 31% (9 cases, and 4 with no value); index 31% high and 76% (10 cases, and 7 with no value); dielectric constant κ 4% low and 23% (13 cases, and 1 with no value). Over amorphous materials of all sorts, they were 1% high and 2% for 50 bond lengths, and 1% high and 13% for 53 coordination numbers. The index did no better than predicting no change. No formation energy or thermal conductivity was compared.", "properties": {"Young's modulus": {"bar": "missed, with an error in a change of 31%, against a bar of 22% and 143% for predicting no change", "least_change_taken_as_resolved": "37%"}, "dielectric constant κ": {"bar": "missed, with an error in a change of 23%, against a bar of 15% and 40% for predicting no change", "least_change_taken_as_resolved": "27%"}, "mean bond length": {"bar": "missed, with an error in a change of 2.7% among films, against a bar of 2% and 22% for predicting no change", "least_change_taken_as_resolved": "4%"}, "mean coordination number": {"bar": "missed, with an error in a change of 13% (15% among films), against a bar of 10% and 69% for predicting no change", "least_change_taken_as_resolved": "17%"}}, "failed": {"refractive index": "an error in a change of 76%, against a bar of 3.5% and 18% for predicting no change"}}, "atoms_in_the_cell": {"C": 92, "H": 10, "Si": 8}, "density_g_per_cm3": 2.895, "youngs_modulus_gpa": 465.837, "mean_coordination": 3.49, "mean_bond_length_angstrom": 1.547, "formation_energy_ev_per_atom": 0.506, "pressure_gpa": 21.291, "bulk_modulus_gpa": 308.314, "shear_modulus_gpa": 186.606, "hse06_gap_between_levels_at_gamma_ev": 0.665, "failures": ["It gave no response to a field. Its ε∞ was very uneven or far too large, as a level in the gap can make it, and is left out."], "structure_from_the_learned_potential": {"cubic_cell_side_angstrom": 9.16, "positions_angstrom": {"C": [[3.081, 5.601, 7.862], [8.347, 0.179, 5.323], [8.023, 7.757, 3.556], [7.228, 2.474, 3.716], [7.639, 3.893, 3.403], [7.49, 5.797, 6.678], [1.989, 5.331, 8.603], [1.213, 0.345, 0.805], [0.963, 9.025, 3.837], [4.06, 1.16, 8.878], [4.132, 2.54, 6.025], [7.677, 3.304, 8.76], [6.644, 4.693, 2.621], [3.156, 3.399, 6.803], [7.209, 4.525, 5.882], [0.133, 5.057, 4.524], [7.039, 6.133, 2.08], [0.737, 3.446, 7.713], [2.986, 6.942, 4.412], [3.798, 8.041, 1.013], [2.664, 7.471, 0.154], [0.261, 2.702, 1.794], [0.482, 6.279, 0.862], [0.817, 6.597, 6.297], [5.46, 4.811, 0.605], [9.063, 3.615, 2.862], [4.468, 0.072, 0.678], [0.63, 4.828, 3.127], [4.292, 3.839, 3.759], [4.734, 6.962, 1.688], [8.9, 8.53, 4.337], [6.433, 6.835, 6.175], [2.128, 4.841, 3.22], [8.207, 6.733, 2.702], [4.129, 2.619, 0.279], [5.342, 3.327, 0.242], [2.987, 3.191, 0.799], [8.406, 1.496, 7.383], [5.135, 8.657, 7.138], [8.912, 0.465, 1.112], [1.897, 2.872, 7.117], [1.94, 6.201, 0.583], [5.925, 2.123, 4.394], [3.485, 6.9, 8.193], [6.158, 7.215, 1.651], [2.199, 5.846, 4.332], [7.31, 1.688, 2.471], [6.84, 4.94, 1.181], [5.289, 1.746, 6.632], [7.543, 8.418, 7.68], [5.007, 3.235, 4.89], [6.455, 2.637, 8.977], [0.996, 1.201, 3.814], [1.772, 7.684, 6.5], [7.879, 4.491, 0.309], [8.246, 8.439, 0.933], [1.103, 5.754, 5.201], [5.693, 4.496, 5.461], [1.429, 8.429, 8.909], [4.727, 9.092, 3.776], [5.257, 6.373, 6.866], [2.942, 3.694, 3.694], [8.483, 1.605, 1.727], [1.659, 8.735, 7.471], [4.619, 7.356, 7.595], [5.936, 0.337, 0.925], [8.666, 2.778, 7.92], [5.179, 1.269, 3.278], [2.764, 7.807, 5.497], [6.891, 0.086, 5.494], [6.391, 1.163, 8.777], [9.065, 5.113, 0.166], [6.006, 6.72, 4.749], [6.164, 1.065, 2.196], [5.173, 4.875, 3.076], [0.846, 4.615, 8.435], [8.774, 6.499, 6.943], [8.477, 7.479, 7.966], [0.018, 7.585, 0.112], [8.072, 4.499, 4.709], [6.556, 8.277, 6.615], [7.589, 0.647, 8.099], [9.043, 1.17, 6.101], [6.804, 8.287, 1.09], [0.326, 6.221, 2.372], [5.556, 5.539, 4.374], [3.234, 1.418, 5.502], [4.88, 5.101, 6.543], [4.561, 5.436, 1.72], [3.664, 4.685, 7.014], [6.138, 1.353, 5.64], [5.171, 0.892, 7.836]], "H": [[3.071, 0.991, 8.467], [0.304, 3.199, 0.817], [7.134, 5.592, 7.687], [1.551, 8.943, 1.692], [5.349, 5.403, 8.863], [1.721, 8.42, 3.348], [7.369, 3.664, 6.527], [2.932, 1.343, 2.461], [4.43, 1.935, 2.848], [1.086, 6.881, 2.768]], "Si": [[6.34, 8.278, 3.954], [3.776, 7.799, 3.018], [1.706, 1.156, 6.572], [2.852, 4.88, 1.534], [8.924, 2.315, 4.51], [1.887, 1.96, 1.378], [4.077, 9.016, 5.541], [2.556, 1.957, 3.939]]}}, "structure_relaxed_by_dft": {"cubic_cell_side_angstrom": 9.16, "positions_angstrom": {"C": [[3.097, 5.587, 7.879], [8.366, 0.197, 5.283], [8.02, 7.749, 3.545], [7.224, 2.471, 3.7], [7.625, 3.897, 3.41], [7.465, 5.756, 6.711], [1.982, 5.334, 8.616], [1.212, 0.355, 0.8], [0.972, 9.044, 3.775], [4.065, 1.169, 8.873], [4.135, 2.529, 6.007], [7.673, 3.31, 8.753], [6.631, 4.699, 2.628], [3.163, 3.384, 6.797], [7.191, 4.509, 5.894], [0.135, 5.029, 4.555], [7.029, 6.127, 2.086], [0.747, 3.437, 7.726], [3.018, 6.932, 4.453], [3.844, 8.024, 0.949], [2.676, 7.467, 0.146], [0.232, 2.725, 1.791], [0.49, 6.269, 0.899], [0.791, 6.592, 6.325], [5.457, 4.812, 0.609], [9.056, 3.608, 2.883], [4.474, 0.062, 0.654], [0.63, 4.827, 3.151], [4.285, 3.839, 3.742], [4.733, 6.978, 1.673], [8.89, 8.58, 4.28], [6.442, 6.828, 6.184], [2.124, 4.846, 3.242], [8.202, 6.7, 2.734], [4.132, 2.622, 0.307], [5.341, 3.327, 0.265], [2.978, 3.198, 0.816], [8.401, 1.522, 7.336], [5.151, 8.652, 7.157], [8.899, 0.48, 1.094], [1.915, 2.866, 7.119], [1.944, 6.205, 0.594], [5.93, 2.113, 4.385], [3.483, 6.886, 8.185], [6.155, 7.227, 1.655], [2.195, 5.853, 4.365], [7.274, 1.719, 2.437], [6.84, 4.942, 1.178], [5.297, 1.747, 6.619], [7.573, 8.427, 7.675], [5.007, 3.224, 4.878], [6.456, 2.646, 8.955], [1.029, 1.215, 3.743], [1.714, 7.702, 6.499], [7.879, 4.489, 0.314], [8.243, 8.453, 0.939], [1.103, 5.746, 5.233], [5.679, 4.492, 5.457], [1.412, 8.424, 8.922], [4.746, 9.056, 3.779], [5.261, 6.371, 6.871], [2.927, 3.698, 3.706], [8.439, 1.65, 1.664], [1.62, 8.736, 7.482], [4.637, 7.35, 7.608], [5.938, 0.355, 0.904], [8.678, 2.785, 7.913], [5.175, 1.249, 3.298], [2.742, 7.807, 5.519], [6.915, 0.09, 5.503], [6.403, 1.173, 8.767], [9.077, 5.104, 0.19], [6.028, 6.715, 4.761], [6.12, 1.117, 2.158], [5.164, 4.892, 3.084], [0.854, 4.614, 8.447], [8.745, 6.47, 6.976], [8.455, 7.458, 8.001], [0.028, 7.583, 0.139], [8.06, 4.496, 4.723], [6.576, 8.276, 6.614], [7.604, 0.669, 8.067], [9.067, 1.243, 6.049], [6.795, 8.301, 1.095], [0.332, 6.197, 2.405], [5.559, 5.545, 4.38], [3.235, 1.417, 5.481], [4.873, 5.096, 6.54], [4.575, 5.466, 1.722], [3.677, 4.672, 7.033], [6.159, 1.355, 5.639], [5.172, 0.897, 7.825]], "H": [[3.075, 1.021, 8.459], [0.363, 3.239, 0.826], [7.105, 5.536, 7.714], [1.597, 8.975, 1.687], [5.338, 5.403, 8.863], [1.751, 8.403, 3.36], [7.332, 3.624, 6.509], [2.971, 1.273, 2.43], [4.362, 1.88, 2.914], [1.077, 6.873, 2.812]], "Si": [[6.349, 8.267, 3.986], [3.707, 7.805, 3.009], [1.704, 1.148, 6.532], [2.874, 4.898, 1.56], [8.94, 2.336, 4.447], [1.861, 1.963, 1.388], [4.077, 9.004, 5.546], [2.617, 1.923, 3.879]]}}, "run_times": ["melt and quenches on learned NEPs in LAMMPS, and an anneal on PET-MAD-S 1.6, 6 runs (104 to 110 atoms): 3,988 to 6,692 s each on 4 vCPUs (AMD EPYC).", "r²SCAN+rVV10 relaxation in VASP, 5 runs (104 to 110 atoms): 281 to 1,026 s each on 16 vCPUs (AMD EPYC, Intel Xeon).", "r²SCAN response to a field in VASP, with no result, 2 runs: 36 to 61 s each on 16 vCPUs (AMD EPYC, Intel Xeon).", "r²SCAN+rVV10 elastic constants in VASP, 4 runs (107 to 110 atoms): 583 to 906 s each on 16 vCPUs (AMD EPYC, Intel Xeon).", "HSE06 levels in VASP, 4 runs (107 to 110 atoms): 51 to 822 s each on 16 vCPUs (AMD EPYC, Intel Xeon).", "r²SCAN optical spectrum in VASP, 4 runs (107 to 110 atoms): 200 to 365 s each on 16 vCPUs (AMD EPYC, Intel Xeon).", "r²SCAN response to a field in VASP, 2 runs (108 to 110 atoms): 1,180 to 1,270 s each on 16 vCPUs (AMD EPYC).", "r²SCAN+rVV10 force constants in VASP, 2 runs (108 to 110 atoms): 461 to 816 s each on 16 vCPUs (AMD EPYC)."]}